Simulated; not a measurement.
{"film": "W", "face": "W(110)", "precursor": "WBr5", "co_reactants": ["SiH(CH3)3"], "about": "A calculated cycle of thermal atomic layer deposition (ALD), in growth on one face of the film itself, so it says nothing of nucleation on another material. Its values are calculated, and use a measurement only where they say so. The precursor and the process may never have been tried, and volatility wasn't calculated. * marks an adsorbed species, (g) a gas and (s) a solid. Formulas show which atoms are joined, and no multiple bonds.", "caveat": "In rev-vdW-DF2's tests of this slab with Cl, CO and an adatom, a finer k-mesh than the energies' moved an energy of adsorption by up to 0.04 eV (2.1%), a wider cell (where the site was the same) by 0.010 eV (0.5%), and more held layers by 0.02 eV (0.8%), where the percentages are of those energies' mean size.", "series": ["Thermal ALD on W(110) with SiH(CH3)3, in which the metal's precursor changes", "Thermal ALD on W(110) from WBr5, in which the co-reactant changes", "Thermal ALD from WBr5 and SiH(CH3)3, in which the film or its face changes"], "conditions": "WBr5 at 10 Pa for 2 s, then SiH(CH3)3 at 100 Pa for 10 s, each followed by 5 s in vacuum.", "method": {"slab": "The slab was cut from the crystal at rev-vdW-DF2's lattice (a = 3.172 Å), and is 6.7 Å thick, with its lowest 50% of atoms held.", "dft": "Plane-wave PAW DFT in our DFT code. Each adsorbed fragment and each step was calculated alone on a slab about 11 to 14 Å wide. Learned potentials proposed poses and paths, and rev-vdW-DF2 gave the structures and the adsorbates' harmonic vibrations. r²SCAN+rVV10, optB88-vdW and RPBE are single points on those. optB88-vdW is close kin to rev-vdW-DF2, so their agreement shows little. RPBE has no dispersion, and can leave a molecule unbound on those structures, which acts as a false barrier to its landing, so its kinetics means little for bulky precursors.", "network": "The steps were listed by rule: the loss of each ligand, the scissions of small fragments, chosen transfers of H and of ligands, and the ways to volatile products. A step outside that list may be faster. A metal complex or silane that any of our cycles doses is taken only in the pose in which it lands, even where a step makes it on the face. Some have a form that is lower by 0.2 to about 2 eV, so such a step can be far too slow. No step here joins C* to C2*, which can matter. ", "rates": "Harmonic transition-state theory, on the adsorbates' own modes less a saddle's lowest, with those under 50 cm⁻¹ raised to that, and ideal gases with their full entropy. There's no tunnelling, and equivalent paths count once. Diffusion and a molecule's landing in its adsorbed state are assumed to have no barrier. An atom joins or leaves a solid, with no barrier, as a bare adatom. On a flat face a lone one usually lies well above the solid, so the last ligand may leave more easily at a real step or island. A metal atom can also do so with one of the face's O, as at a kink, and in a further run with one halogen. Either can give etching, which may or may not be real. Where DFT's layers of a compound film's own elements, or of Al or Zn, gather into islands, atoms also pass straight between those and the solids, which can speed etching as well as growth, though a step's values are a lone adatom's. Other atoms first have to leave theirs.", "simulation": "Our own mean-field rate equations, with 15 sites a nm² and nothing fitted to measurements, ran from the clean face for up to 100 cycles. Residues can go on building up for thousands, so even a growth that isn't marked as still changing may later fall, or stop. By-products never return, one with a metal, Si or B but no C or H leaves no faster than its vapour pressure in that functional allows (where it isn't also a reactant, and the calculated solids and 100 Pa of O2 can make it up; RPBE's is often many powers of ten above the others', and can give false etching), and the face keeps its structure. In a cycle, residues stay on top and block the face, and a solid that their chemical potentials favour is only noted. The precursor was also run by itself, on the steps that all its cycles on this face share, and once more with its metal's carbides, nitrides, oxides and phosphides free to grow and one atomic layer of the film within reach. Any carbon of its own can also become graphite, with no barrier, in a third such run, and in no other. In those three its own O, and its N except on a nitride, are crowded as its other fragments are. No other solid has a surface of its own, so the model can miss the growth of an oxide that ends a real window. The cycles ended sooner only where they repeated exactly, or were very slow to integrate. Any others are marked as still changing if their deposit varied by over 5% plus 0.005 atoms a nm² in the last 30, unless they swing. A swing's mean can depend on the time steps. Si or B that nothing takes up stays adsorbed, so its dose limits itself by assumption. Bare foreign adatoms that are under 1e-20 a site name no solid, unless the face also holds islands of them, or bare carbon chains. A gas whose solids weren't calculated is assumed to have another halide's vapour pressure: WBr3 takes WCl3's and WBr4 takes WCl4's. In rev-vdW-DF2 at 300 °C, 37 pairs of one metal's like chlorides, bromides and iodides, of which at least one was under 100 Pa, differed by a mean 0.8 powers of ten (6% of the free energy of vaporisation), and Mo's and Rh's fluorides by up to 4.", "crowding": "A fragment's binding weakens as in DFT's layers of it, or of one with the same two or more atoms other than H, and steeply beyond the densest, which a small cell can make too sharp for a large ligand. Any other, and NH3, is raised by the layer's spreading pressure times its van der Waals footprint, and if it's volatile by at most its binding. Any attraction in DFT's layers is left out, unless single atoms gather into islands. A gas with a calculated vapour pressure counts as volatile above 1e-4 Pa, a sharp switch that can itself start or stop the growth. Only this cycle's own layers lend their curves, so another cycle on this face may crowd the same fragment differently. A molecule that may lie on top of the layer takes almost no room, so one that evaporates slowly can pile up past a layer. A metal complex's saddle is raised as its reactants are, and any other by the mean of its two sides. There are no hydrogen bonds between unlike species, so NH3 and H2O are hindered too much. In 5678 of our rev-vdW-DF2 calculations of a fragment or a saddle in a layer of another, made after this rule was chosen, the mean rise was 0.52 eV, and 0.80 eV by this rule, whose mean error was 0.50 eV (77% of the rises' mean size). 40% of those layers were of O, CO, Cl or F, and 75% on pure metals. A full layer can jam, since a step's products need their whole size in it, which can give a false lack of growth. Growth can be very sensitive to those sizes: making one residue 7% smaller cut one cycle's a hundredfold, and giving fragments that differ only in H their own sizes, in place of one, moved some onsets by over 200 K, in several functionals alike. The model also assumes that H crowds only H, that bare metal atoms crowd only each other, that a co-reactant's own O, N, halogen, Si, B, Al or Zn species crowd only each other (but for O beside a halide or oxide precursor), and that all the rest crowd each other. In DFT's layers those groups do crowd each other. The assumption stands in for a real layer's defects and for reactions on top of it, so the groups' amounts can add up to more than a real face holds. One further run has a single group."}, "checks_against_measurements": ["This model missed our pass mark against published processes (70% of each outcome right, and temperatures within 50 K, better than guessing their median and 75% in order). So did an earlier version, whose cases guided its changes. It ran at its own doses, on flat faces, and is fitted to no case, but wasn't built blind to any. Growth counted, self-limited or not, at any temperature that the paper tried, unless one foreign solid stayed favoured. The figures are rev-vdW-DF2's. Its new cases are too few for a pass. Of 6 processes that grew the metal, it grew it in 3, but all of those are just old cases with one more dose. In 6 that grew an oxide or a nitride, it grew no metal, but nothing else either. For 7 precursors, its temperatures of decomposition were a mean 219 K from the published ones (42% of the absolute temperature; +162 K with its sign), or 120 K (23%; +40 K) if their carbon can become graphite, against 85 K for guessing their median. Many of the published ones are only upper bounds, and one is disputed. On the old cases, which are no test of the changes, it grew the metal in 19 of the 24 that did (RPBE in 4, and rev-vdW-DF2 in 2 if every adsorbate crowds every other), and wrongly in 3 of the 11 that didn't. It was off by 78 K (16%; +58 K) in 18 lowest reported temperatures of growth, against 47 K for guessing, and by 267 K (50%; +255 K) in 8 of decomposition, or 126 K (24%; +37 K) with graphite, against 86 K. Temperatures outside 50 to 650 °C count as those ends, and without graphite 9 of the 15 precursors didn't decompose below 650 °C. Most of the processes that grew the metal burn the ligands of Ru, Rh or Ir, and none confirms the model's growth from a chloride, or of a silicide or an aluminide.", "The model also missed our pass mark on published processes for Co, Cu, Ni, Pt, W and four nitrides, with no silicide or aluminide among them. They were listed beforehand, but the model was then changed after runs on closely related cycles, and a few weren't calculated. In rev-vdW-DF2 it grew the metal in 13 of 15 that did (7 if every adsorbate crowds every other, and 4 in RPBE), though two of those were only a Cu precursor's own decomposition. The count stayed at 13 until more of nitrogen's steps were added, which made it 14, but that came after these results had been seen, so the gain is no test. It grew the metal in just 2 of 12 more that had been set aside as poorer tests. It grew a conducting nitride in 2 of 10 that did, and only from 450 °C. Of 28 that gave an oxide, another nitride or nothing, it wrongly grew the conductor in 11 (4 with that crowding), and nothing in 14. With O₂ or O₃ as the only co-reactant, all 12 processes of Co, Cu, Ni and W really gave oxides, but it gave the metal in 7. It was off by a mean 122 K (23% of the absolute temperature; +89 K with its sign) in 11 lowest reported temperatures of growth, most of all on the nitrides, against 79 K for guessing their median. In 11 temperatures of decomposition, many only bounds and none on Cu or Ni, it was off by 264 K (51%; +264 K), or 135 K (26%; +84 K) with graphite, against 66 K. Those figures count as 650 °C the 2 that didn't grow below that, and the 7 that didn't decompose (1 with graphite).", "Against the tabulated enthalpies of 26 whole reactions of 12 precursors (halides, carbonyls and RuO₄), for each molecule of precursor, the mean absolute error was 1.57 eV (47% of the mean size) in rev-vdW-DF2, 1.59 (47%) in r²SCAN+rVV10, 1.94 (57%) in optB88-vdW and 1.76 (52%) in RPBE. Every one was too far uphill in every method, so the methods' spread doesn't show this error. VASP repeated three of them in all but RPBE, and was a further 0.05 to 0.36 eV uphill (2% to 13% of the error). In rev-vdW-DF2, 93 differences between them of over 0.3 eV (5.1 on average) were 15% off, and 95% had the right sign. So rev-vdW-DF2 missed our pass mark (0.5 eV and 15%). For 3 that burn two precursors' ligands, the mean absolute error was 5.53 eV (8.9% of the mean size) in rev-vdW-DF2, 4.46 (7.1%) in r²SCAN+rVV10, 5.67 (9.1%) in optB88-vdW and 4.88 (7.8%) in RPBE. So rev-vdW-DF2 missed our pass mark (the same).", "Against 15 barriers of small molecules on Ru, Rh, Ir and NiAl, derived from measurements (three are those of functionals that match molecular beams, one of them RPBE), the mean absolute error was 0.41 eV (46% of the mean size) in rev-vdW-DF2, 0.50 (55%) in r²SCAN+rVV10, 0.35 (39%) in optB88-vdW and 0.16 (18%) in RPBE. On average rev-vdW-DF2 put the 7 from the gas 0.56 eV (77%) too low, the 5 splittings on the surface 0.29 eV (31%) too low and the 3 recombinations 0.28 eV (22%) too high. In rev-vdW-DF2, 29 differences between them of over 0.2 eV (0.87 on average) were 58% off, and 86% had the right sign. So rev-vdW-DF2 missed our pass mark (0.2 eV and 25%, with differences under 50% off and 85% right in sign). RPBE met it. Trends between faces are barely tested. No measured case had a halogen, a precursor or a large ligand, or was on Mo or a silicide.", "Against 9 binding energies of H, O and small molecules on Ru, Rh and Ir, derived from measurements, the mean absolute error was 0.33 eV (29% of the mean size) in rev-vdW-DF2, 0.49 (43%) in r²SCAN+rVV10, 0.33 (29%) in optB88-vdW and 0.29 (25%) in RPBE. In rev-vdW-DF2, all of them were too strong. RPBE's error is mostly that of NH₃ and two alkanes, which it binds too weakly or not at all. In rev-vdW-DF2, 7 differences between them of over 0.2 eV (0.61 on average) were 25% off, and 100% had the right sign. So rev-vdW-DF2 missed our pass mark (0.2 eV and 25%, with differences under 50% off and 85% right in sign). Trends between faces are barely tested. No measured case had a halogen, a precursor or a large ligand, or was on Mo or a compound."], "this_network": {"fragments": 57, "steps": {"with a saddle": 70, "with no saddle on their lowest proposed path": 2, "with an estimated top": 10, "dropped, since a fragment of theirs falls apart by itself": 7}, "layers": 10}, "how_steps_are_given": "Each functional's list is the reaction energy and the barrier (electronic, in eV), and log10 of the rate constant per second at 200, 300 and 400 °C. All are for the bare face, and count from reactants that lie apart, so crowding changes them. A rate is the constant times each reactant's coverage, and a landing's is for one site at its dose's pressure. The bonds and the prefactor are rev-vdW-DF2's, and the prefactor goes with the electronic barrier at 300 °C. The lists of fastest steps rank only scissions, chosen transfers and desorption, and not additions or most other reverse steps, which may be faster.", "cycle": {"simulation": "rev-vdW-DF2's at 400 °C", "outcome": "no growth of W, with solid C favoured", "route": "A closed route for one unit of film, which doesn't run at any useful rate. It's pieced together from the commonest steps in any of that simulation's cycles, with a preference for taking up a co-reactant and for ordinary by-products.", "net": {"reaction": "WBr5(g) + 5 SiH(CH3)3(g) → W(s) + 5 SiBr(CH3)3(g) + 5/2 H2(g)", "electronic energy, and free energy at 200, 300 and 400 °C with each gas at 1 bar, in eV": {"rev-vdW-DF2": [-4.08, -4.76, -4.89, -5.02], "r²SCAN+rVV10": [-4.26, -4.94, -5.07, -5.2], "optB88-vdW": [-3.81, -4.5, -4.62, -4.76], "RPBE": [-3.61, -4.3, -4.42, -4.56]}, "agreement": "The functionals agree on the sign at 300 °C, where they differ by up to 0.65 eV, or 14% of its mean size.", "by_other_methods": {"about": "Enthalpy at 298 K, partly from measurement. The gases and the solid's free atoms are in each method, in Gaussians, with rev-vdW-DF2's vibrations. The atoms condense by their elements' measured enthalpies of sublimation (CRC Handbook, 2000), and a compound forms from its elements in rev-vdW-DF2. It has no spin–orbit coupling, whose lowering of a heavy atom would put deposition further downhill. No rate or simulation uses it. Against the tabulated enthalpies of 12 reductions of gaseous halides and oxides by H₂, the mean absolute error was 0.46 eV (20% of the mean size) in ωB97M-V, 0.55 (23%) in ωB97M(2) and 0.35 (15%) in CCSD(T). So ωB97M-V missed our pass mark (0.5 eV and 15%). On the 26 reactions by which the slabs' methods were checked, the mean absolute error was 0.72 eV (21% of the mean size) in ωB97M-V, 0.85 (25%) in ωB97M(2) and 0.32 (9.4%) in CCSD(T). On the 3 that burn ligands, the mean absolute error was 1.68 eV (2.7% of the mean size) in ωB97M-V, 1.68 (2.7%) in ωB97M(2) and 0.32 (2.1%) in CCSD(T) (on the 1 that gave a value). No scored case had Rh or Ir.", "enthalpy_at_25_°C_eV": {"CCSD(T)": -4.87, "ωB97M-V": -5.28, "ωB97M(2)": -4.45}}}, "doses": [{"dose": "WBr5", "sum": "WBr5(g) → W(s) + 5 Br*", "steps": [{"step": "WBr5(g) → WBr5*", "rev-vdW-DF2": [-6.15, 0.0, 3.5, 3.5, 3.4], "r²SCAN+rVV10": [-6.75, 0.0, 3.5, 3.5, 3.4], "optB88-vdW": [-5.93, 0.0, 3.5, 3.5, 3.4], "RPBE": [-3.9, 0.0, 3.5, 3.5, 3.4]}, {"step": "WBr5* → WBr2* + 3 Br*, with no saddle by assumption", "note": "Many starts of WBr5* fell apart as they relaxed on the learned potential PET-MAD, so the simulation lets it split and rejoin with no saddle, beside any path that has one. DFT didn't test that.", "reaction_energy_eV": {"rev-vdW-DF2": -2.55, "r²SCAN+rVV10": -2.72, "optB88-vdW": -2.51, "RPBE": -2.64}}, {"step": "WBr2* → WBr* + Br*", "rev-vdW-DF2": [0.02, 0.46, 7.9, 8.7, 9.3], "r²SCAN+rVV10": [-0.11, 0.44, 8.1, 8.9, 9.5], "optB88-vdW": [0.03, 0.49, 7.5, 8.4, 9.1], "RPBE": [-0.17, 0.55, 7.0, 8.0, 8.7], "bonds_at_the_saddle": "W–Br 2.93 Å", "log10_prefactor": 12.8}, {"step": "WBr* → W* + Br*", "rev-vdW-DF2": [-0.19, 0.23, 10.0, 10.4, 10.7], "r²SCAN+rVV10": [-0.2, 0.29, 9.4, 9.9, 10.3], "optB88-vdW": [-0.12, 0.26, 9.7, 10.2, 10.5], "RPBE": [0.14, 0.54, 6.8, 7.7, 8.4], "bonds_at_the_saddle": "W–Br 2.94 Å", "log10_prefactor": 12.5}, {"step": "W* → W(s)", "reaction_energy_eV": {"rev-vdW-DF2": -1.3, "r²SCAN+rVV10": -1.36, "optB88-vdW": -1.22, "RPBE": -1.2}}]}, {"dose": "SiH(CH3)3", "sum": "5 SiH(CH3)3(g) + 5 Br* → 5 SiBr(CH3)3(g) + 5/2 H2(g)", "steps": [{"step": "SiH(CH3)3(g) → Si(CH3)3* + H*", "times": "5", "note": "No minimum was found for SiH(CH3)3*, whose pieces stand for it.", "rev-vdW-DF2": [-1.95, 0.0, 5.0, 4.9, 4.9], "r²SCAN+rVV10": [-2.4, 0.0, 5.0, 4.9, 4.9], "optB88-vdW": [-1.78, 0.0, 5.0, 4.9, 4.9], "RPBE": [-0.77, 0.0, 5.0, 4.9, 4.9]}, {"step": "Si(CH3)3* + Br* → SiBr(CH3)3*", "times": "5", "rev-vdW-DF2": [1.67, 1.98, -7.4, -3.6, -1.0], "r²SCAN+rVV10": [1.99, 2.26, -10.4, -6.1, -3.1], "optB88-vdW": [1.45, 1.82, -5.8, -2.3, 0.2], "RPBE": [1.07, 1.63, -3.7, -0.6, 1.6], "bonds_at_the_saddle": "Si–Br 2.66 Å", "log10_prefactor": 13.8}, {"step": "SiBr(CH3)3* → SiBr(CH3)3(g)", "times": "5", "rev-vdW-DF2": [0.77, 0.77, 8.4, 9.6, 10.5], "r²SCAN+rVV10": [0.89, 0.89, 7.1, 8.6, 9.6], "optB88-vdW": [0.84, 0.84, 7.6, 9.0, 10.0], "RPBE": [-0.1, 0.0, 13.0, 13.1, 13.1], "log10_prefactor": 16.4}, {"step": "2 H* → H2*", "times": "5/2", "rev-vdW-DF2": [1.03, 1.07, 2.5, 4.6, 6.0], "r²SCAN+rVV10": [1.21, 1.23, 0.6, 3.0, 4.8], "optB88-vdW": [1.0, 1.05, 2.8, 4.7, 6.1], "RPBE": [1.01, 1.06, 2.7, 4.7, 6.1], "bonds_at_the_saddle": "H–H 1.05 Å", "log10_prefactor": 14.0}, {"step": "H2* → H2(g)", "times": "5/2", "rev-vdW-DF2": [0.43, 0.43, 10.3, 11.0, 11.5], "r²SCAN+rVV10": [0.58, 0.58, 8.8, 9.7, 10.4], "optB88-vdW": [0.37, 0.37, 11.0, 11.5, 11.9], "RPBE": [0.25, 0.25, 12.2, 12.6, 12.8], "log10_prefactor": 14.8}]}]}, "competing_reactions": {"fastest_steps_of_each_reactant_and_ligand": {"WBr5*": [{"step": "WBr5* → WBr2* + 3 Br*, with no saddle by assumption", "values": "as above"}, {"step": "WBr5* → WBr4* + Br*", "note": "In DFT further bonds parted beyond its top.", "rev-vdW-DF2": [-1.13, 0.02, 12.1, 12.1, 12.1], "r²SCAN+rVV10": [-1.24, 0.02, 12.1, 12.1, 12.1], "optB88-vdW": [-1.11, 0.03, 12.0, 12.0, 12.1], "RPBE": [-1.01, 0.05, 11.8, 11.9, 12.0], "bonds_at_the_saddle": "W–Br 2.79 Å", "log10_prefactor": 12.3}, {"step": "WBr5* → WBr5(g)", "rev-vdW-DF2": [6.15, 6.15, -46.5, -35.2, -27.4], "r²SCAN+rVV10": [6.75, 6.75, -52.9, -40.5, -31.9], "optB88-vdW": [5.93, 5.93, -44.2, -33.3, -25.8], "RPBE": [3.9, 3.9, -22.5, -15.5, -10.6], "log10_prefactor": 18.8}]}, "the_precursor_alone": {"about": "One dose and purge of the precursor on the clean face at 400 °C, in rev-vdW-DF2's simulation.", "gases_given_off_less_taken_up_per_nm2": {"WBr5(g)": -1800, "WBr4(g)": 1800, "Br2(g)": 890, "Br(g)": 0.23}, "left_on_each_nm2": {"Br*": 8.7}, "doubt": "For its gases to leave at 400 °C, the model's crowding has to weaken their binding: WBr4's by at least 3.2 eV, Br2's by at least 3.0 eV and Br's by at least 1.8 eV. On a real face they may stay, or react in another way.", "one_of_its_routes": "WBr5(g) → WBr4(g) + 1/2 Br2(g)", "steps": [{"step": "WBr5(g) → WBr5*", "values": "as above"}, {"step": "WBr5* → WBr4* + Br*", "values": "as above"}, {"step": "WBr4* → WBr4(g)", "rev-vdW-DF2": [5.88, 5.88, -43.3, -32.6, -25.1], "r²SCAN+rVV10": [6.17, 6.17, -46.4, -35.1, -27.2], "optB88-vdW": [5.68, 5.68, -41.2, -30.8, -23.6], "RPBE": [3.65, 3.65, -19.6, -13.0, -8.4], "log10_prefactor": 19.1}, {"step": "2 Br* → Br2(g)", "times": "1/2", "note": "No minimum was found for Br2*, whose pieces stand for it.", "rev-vdW-DF2": [5.32, 5.32, -40.1, -30.3, -23.5], "r²SCAN+rVV10": [5.9, 5.9, -46.3, -35.5, -27.9], "optB88-vdW": [5.25, 5.25, -39.3, -29.7, -23.0], "RPBE": [4.37, 4.37, -29.9, -22.0, -16.4], "log10_prefactor": 16.4}]}, "by_thermodynamics": {"about": "Each reactant's most favourable overall reaction by itself or with the film, whatever its rate, among the calculated solids and this network's gases, by rev-vdW-DF2's free energy at 300 °C.", "WBr5": "none", "SiH(CH3)3": {"reaction": "7/2 W(s) + SiH(CH3)3(g) → 1/2 WSi2(s) + 3 WC(s) + 5 H2(g)", "electronic energy, and free energy at 200, 300 and 400 °C with each gas at 1 bar, in eV": {"rev-vdW-DF2": [0.3, -2.46, -2.84, -3.24], "r²SCAN+rVV10": [0.85, -1.9, -2.29, -2.68], "optB88-vdW": [0.62, -2.13, -2.52, -2.91], "RPBE": [1.67, -1.08, -1.46, -1.86]}, "agreement": "The functionals agree on the sign at 300 °C, where they differ by up to 1.38 eV, or 61% of its mean size."}}, "decomposition_in_the_gas": {"method": "Single points in Gaussian bases in our DFT code, on PBE0-D3(BJ) structures, for the single steps that a search with the learned potential OrbMol-v2 found likeliest. Saddles have transition-state theory's rates, and bonds that break without one a ceiling, from rejoining at every collision. The rates are for 10 Pa of the vapour in 100 Pa of N2, and are forward ones alone, so less is lost where the products rejoin. Surfaces, chains and routes of several steps aren't counted, and can be far faster. Against 5 measured rates of silanes' and aluminium alkyls' eliminations at high pressure, the rates were off by a mean factor of 18.1 in ωB97M-V, 19.8 in PBE0-D3(BJ) and 86.0 in r²SCAN-D4. As free-energy barriers, in ωB97M-V, 8 differences between them of over 0.2 eV (0.68 on average) were 29% off, and 100% had the right sign. So ωB97M-V missed our pass mark (tenfold, with differences under 50% off and 85% right in sign). No transition metal's rate was checked, nor the slowing at low pressure. These rates aren't in the simulation.", "WBr5": {"fastest_at_400_°C": "WBr5 → WBr4 + Br", "log10 of a ceiling on the calculated channels' forward rate per second at 200, 300 and 400 °C": {"ωB97M-V": [-2.6, 0.2, 1.9], "PBE0-D3(BJ)": [-5.3, -1.8, 0.4], "r²SCAN-D4": [-6.3, -2.6, -0.2], "ωB97M(2)": [-5.9, -2.2, 0.1], "CCSD(T)": [-4.8, -1.4, 0.7]}}, "SiH(CH3)3": {"fastest_at_400_°C": "SiH(CH3)3 → Si(CH3)2 + CH4", "log10 of the calculated channels' forward rate per second at 200, 300 and 400 °C": {"ωB97M-V": [-21.5, -15.3, -10.8], "PBE0-D3(BJ)": [-20.0, -14.0, -9.5], "r²SCAN-D4": [-19.3, -13.0, -8.4], "ωB97M(2)": [-22.0, -15.7, -11.0], "CCSD(T)": [-21.1, -14.9, -10.3]}}}}, "simulated_growth": {"about": "Simulated every 25 °C. Growth is the metal's atoms a nm² in the last cycle, and counts from 0.15. It's unlimited, as in chemical vapour deposition, if it's over 30 or if a dose of the precursor by itself still deposits over a quarter as much after 200 to 1,900 s of it, on the shared steps, which lack any traps or routes that this cycle's add. That deposit may then still be changing, by tenfold or more. What one reactant deposits otherwise is named at about that share, and etching is a net loss of the metal. Such rates assume an endless supply of gas. Self-limited growth needn't be saturated, since the cycle may clear the residues that stop a reactant by itself. A window is where growth is self-limited, the metal's share of the deposit is within 9 at.% of the film's, the precursor doesn't go on depositing with its residues, and no foreign solid is named. One is named only if it's favoured at the end of every dose (in unlimited growth, of the precursor's), among the elements and the incomplete set of compounds, nearly all binary, that were calculated. The face also has to hold over one atom a nm² of each of its foreign elements, even if only in whole ligands, so a solid may be favoured within a window too. Of several, the one that gains most for each of its atoms is named, though another may be more stable. All four functionals put every checked deposition from a halide, a carbonyl or RuO4 too far uphill, by about half of its enthalpy's mean size, so a lack of growth, or etching, may be false even where they agree.", "doubt": "WBr4 (which is assumed to be as volatile as WCl4) leaves as fast as its vapour pressure in the model allows at 150 °C in rev-vdW-DF2; 200 °C in optB88-vdW. That rate is an upper bound, and the pressure can be several powers of ten off, so any etching, onset or end of growth there is unsure.", "rev-vdW-DF2": {"outcomes": {"50 to 650 °C": "no growth of W, with solid C favoured"}, "°C": [100, 150, 200, 250, 300, 350, 400], "W in a cycle": [0, 0, 0, 0, 0, 0, 0], "W from the precursor alone": [0, 0, 0, 0, 0, 0, 0], "at_400_°C_where_the_cycles_give_no_growth": {"left_on_each_nm2": {"C2*": 7.0, "SiCH3*": 6.0, "Si*": 0.86, "SiBr*": 0.26}}}, "r²SCAN+rVV10": {"outcomes": {"50 to 650 °C": "no growth of W, with solid C favoured"}, "°C": [100, 150, 200, 250, 300, 350, 400], "W in a cycle": [0, 0, 0, 0, 0, 0, 0], "W from the precursor alone": [0, 0, 0, 0, 0, 0, 0], "at_400_°C_where_the_cycles_give_no_growth": {"left_on_each_nm2": {"C2*": 7.0, "SiCH3*": 6.5, "Si*": 0.22}}}, "optB88-vdW": {"outcomes": {"50 to 650 °C": "no growth of W, with solid C favoured"}, "°C": [100, 150, 200, 250, 300, 350, 400], "W in a cycle": [0, 0, 0, 0, 0, 0, 0], "W from the precursor alone": [0, 0, 0, 0, 0, 0, -0.069], "at_400_°C_where_the_cycles_give_no_growth": {"left_on_each_nm2": {"C2*": 7.0, "SiCH3*": 5.8, "Si*": 1.0, "SiBr*": 0.27}}}, "RPBE": {"outcomes": {"50 °C": "no growth of W", "75 to 225 °C": "no growth of W, with solid C favoured", "250 to 275 °C": "no growth of W, with solid WC favoured", "300 to 650 °C": "no growth of W, with solid C favoured"}, "°C": [100, 150, 200, 250, 300, 350, 400], "W in a cycle": [0, 0, 0, 0, 0, 0, 0], "W from the precursor alone": [0, 0, 0, 0, -0.015, -0.1, -1.5], "at_400_°C_where_the_cycles_give_no_growth": {"left_on_each_nm2": {"C2*": 7.0, "SiCH3*": 6.4, "Si*": 0.16, "SiBr*": 0.15}}}, "rev-vdW-DF2, if every adsorbate crowds every other": {"50 to 425 °C": "no growth of W", "450 °C": "unlimited growth", "475 °C": "unlimited growth, with solid C favoured", "500 to 650 °C": "no growth of W, with solid WC favoured"}, "rev-vdW-DF2, if a metal atom can join or leave the film with one halogen, as at a kink": {"50 to 650 °C": "no growth of W, with solid C favoured"}}, "one_simulated_cycle": {"about": "Cycle 100 of rev-vdW-DF2's simulation at 400 °C, on each nm². Only the largest amounts are given.", "doses": [{"dose": "WBr5", "gases_given_off_less_taken_up": {}, "left_after_its_purge": {"C2*": 7.0, "SiCH3*": 6.0, "Si*": 0.86, "SiBr*": 0.26}}, {"dose": "SiH(CH3)3", "gases_given_off_less_taken_up": {}, "left_after_its_purge": {"C2*": 7.0, "SiCH3*": 6.0, "Si*": 0.86, "SiBr*": 0.26}}]}, "simulated_window_up_to_400_°C": {"rev-vdW-DF2": "none", "r²SCAN+rVV10": "none", "optB88-vdW": "none", "RPBE": "none", "agreement": "No functional has one.", "rev-vdW-DF2, if every adsorbate crowds every other": "none", "rev-vdW-DF2, if a metal atom can join or leave the film with one halogen, as at a kink": "none"}}